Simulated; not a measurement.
{"formula": "W3MoS8", "space_group": "P-6m2", "property": "thermal expansion", "method": {"name": "the quasi-harmonic approximation to first order (Grüneisen's relation), by finite displacements in r²SCAN+rVV10", "program": "The DFT code for the forces and stresses, with our own scripts for the phonons and their sums", "known_error": "In our test of r²SCAN+rVV10 on four simple layered crystals, none of them a halide, a metal or a magnet, the mean coefficient was up to 15% from the measured one, and an axis's up to a third."}, "notes": ["The phonons are frozen waves at the 4 distinct wavevectors of a superlattice 12.7 Å across, in supercells of up to 48 atoms, with the crystal pulled and pushed by up to 0.8%. The modes that bend and part the layers lie in a small part of the zone, so our own scripts interpolate the force constants to a dense mesh, leaving out the long-range field of any polar mode.", "The modes and the stiffness are kept as at 0 K, so above 300 K a real crystal's coefficient usually rises further than these do.", "The full quasi-harmonic approximation, which lets the crystal soften as it swells and here, as a simplification, takes each frequency as a straight line in the strain, tends to overshoot in insulators.", "The listed modes are at the volume of 0 K, and their Grüneisen parameters are for pressure from all sides. A single mode's is less sure than a group's, above all at a low frequency.", "Left out are defects, melting and other changes of phase, and any anharmonicity beyond the modes' shift with strain.", "A mean coefficient is over the directions, and at one temperature unless a range is named. The bulk moduli are Reuss's bound. Those at 0 and 300 K are the static lattice's at those temperatures' volumes, so they have only the softening that comes from swelling. The modes are grouped by frequency, and their Grüneisen parameters are weighted by heat capacity. Those, the thermal pressures and any compliances are at the volume of 0 K with zero-point motion, and the mean coefficient is the thermal pressure over three times the modulus there.", "Wavevectors q are in the reciprocal axes of the conventional cell.", "The values leave out spin–orbit coupling."], "caution": "Some of these results are doubtful; see the notes after them.", "structure": {"cell": {"a": 3.171, "c": 24.954}, "sites": [["W", "1a", 0, 0, 0], ["W", "2h", "1/3", "2/3", 0.2503], ["Mo", "1b", 0, 0, 0.5], ["S", "2g", 0, 0, 0.1876], ["S", "2g", 0, 0, 0.3129], ["S", "2h", "1/3", "2/3", 0.0626], ["S", "2h", "1/3", "2/3", 0.4376]], "relaxed_in": "r²SCAN+rVV10", "starting_structure": "a calculated one from the Alexandria database"}, "values": {"mean_linear_expansion_at_300_K_1e-6_per_K": 7.0, "expansion_by_axis_at_300_K_1e-6_per_K": {"a": 5.7, "b": 5.7, "c": 9.6}, "thermal_pressure_by_axis_at_300_K_MPa_per_K": {"a": 1.9, "b": 1.9, "c": 0.56}, "compliances_at_0_K_per_TPa": {"S11 + S12": 3.3, "S13": -0.68, "S33": 21.5}, "mean_linear_expansion_by_temperature_1e-6_per_K": {"100 K": 4.1, "200 K": 6.2, "300 K": 7.0, "400 K": 7.4, "500 K": 7.6, "700 K": 7.7, "1000 K": 7.8, "1300 K": 7.9}, "mean_linear_expansion_from_300_to_1000_K_1e-6_per_K": 7.6, "fully_quasi_harmonic_expansion_at_300_K_1e-6_per_K": 7.3, "mean_gruneisen_parameter_at_300_K": 0.43, "mean_frequency_by_third_of_the_modes_cm-1": {"lowest": 136, "middle": 336, "highest": 388}, "gruneisen_parameter_by_third_of_the_modes": {"lowest": 0.7, "middle": 0.3, "highest": 0.3}, "part_of_mean_expansion_by_third_of_the_modes_1e-6_per_K": {"lowest": 4.1, "middle": 1.5, "highest": 1.4}, "thermal_pressure_at_300_K_MPa_per_K": 0.83, "zero_point_swelling_percent_of_volume": 0.38, "volume_at_300_K_Å3_per_atom": 18.25, "density_at_300_K_g_per_cm3": 6.85, "static_bulk_modulus_GPa": 41, "bulk_modulus_at_0_K_GPa": 40, "bulk_modulus_at_300_K_GPa": 38, "heat_capacity_at_constant_pressure_at_300_K_J_per_K_mol_atoms": 21.1, "specific_heat_at_300_K_J_per_g_K": 0.279, "calculated_wavevectors": [{"at": "Γ", "modes_as_cm-1_and_gruneisen_parameter": [[17, 6.6], [17, 6.6], [19, 6.5], [19, 6.5], [27, 6.6], [27, 6.6], [30, 8.5], [33, 8.5], [46, 8.5], [285, 0.25], [285, 0.25], [296, 0.2], [296, 0.2], [296, 0.23], [296, 0.23], [297, 0.27], [297, 0.27], [355, 0.2], [355, 0.2], [355, 0.2], [355, 0.2], [355, 0.2], [355, 0.2], [384, 0.21], [384, 0.21], [412, 0.23], [421, 0.18], [423, 0.24], [425, 0.34], [438, 0.19], [440, 0.27], [441, 0.31], [472, 0.23]]}, {"at": "q = (1/4, 0, 0)", "modes_as_cm-1_and_gruneisen_parameter": [[82, 1.3], [83, 1.2], [83, 1.2], [97, 0.3], [98, 1.3], [98, 0.5], [99, 0.6], [116, 0.5], [143, 0.3], [144, 0.4], [145, 0.4], [181, 0.37], [298, 0.25], [311, 0.2], [312, 0.23], [313, 0.27], [327, 0.3], [338, 0.26], [338, 0.27], [339, 0.3], [349, 0.22], [349, 0.24], [349, 0.25], [358, 0.23], [359, 0.26], [359, 0.27], [362, 0.28], [376, 0.25], [395, 0.26], [396, 0.29], [398, 0.35], [412, 0.19], [415, 0.3], [415, 0.27], [418, 0.36], [425, 0.28]]}, {"at": "M", "modes_as_cm-1_and_gruneisen_parameter": [[132, 0.2], [132, 0.3], [133, 0.3], [145, 0.2], [147, 0.3], [148, 0.4], [159, 0.3], [176, 0.21], [177, 0.24], [177, 0.27], [179, 0.44], [237, 0.22], [308, 0.27], [323, 0.21], [324, 0.24], [325, 0.29], [334, 0.37], [342, 0.24], [342, 0.28], [343, 0.3], [346, 0.35], [348, 0.39], [351, 0.52], [362, 0.34], [365, 0.29], [374, 0.29], [374, 0.3], [375, 0.34], [375, 0.28], [376, 0.32], [376, 0.31], [388, 0.34], [409, 0.3], [409, 0.31], [409, 0.31], [410, 0.34]]}, {"at": "q = (1/4, 1/4, 0)", "modes_as_cm-1_and_gruneisen_parameter": [[139, 0.3], [140, 0.4], [142, 0.5], [148, 0.3], [148, 0.3], [149, 0.4], [170, 0.47], [170, 0.21], [171, 0.26], [171, 0.29], [188, 0.33], [219, 0.22], [323, 0.32], [336, 0.25], [337, 0.29], [337, 0.32], [339, 0.34], [348, 0.27], [349, 0.32], [351, 0.37], [352, 0.44], [353, 0.25], [353, 0.31], [354, 0.31], [363, 0.28], [363, 0.3], [364, 0.3], [365, 0.3], [365, 0.3], [366, 0.32], [376, 0.31], [380, 0.33], [401, 0.26], [403, 0.32], [403, 0.3], [404, 0.36]]}]}, "ground_state": {"method": "r²SCAN+rVV10", "program": "dft", "energy_above_hull_meV_per_atom": 0, "magnetic_order": "none"}, "notes_on_the_results": {"notes": ["As a check, a set that samples the zone more coarsely (the 3 distinct wavevectors of a superlattice 9.5 Å across, in supercells of up to 36 atoms) gives a mean coefficient of 6.8 × 10⁻⁶/K and a mean Grüneisen parameter of 0.42, both at 300 K. Along an axis the two sets' coefficients differ by up to 0.6 × 10⁻⁶/K.", "In the coarser set of wavevectors, the Grüneisen parameters of the groups of modes differ by up to 0.03, and their mean frequencies by up to 1%.", "No mode at these wavevectors has a negative Grüneisen parameter.", "In DFT the crystal has no imaginary mode at the wavevectors that were calculated for these numbers, at the volume that it has at rest. It is stable throughout the zone in the learned potentials PET-OMAD and PET-MAD, on structures that the potentials relaxed and DFT didn't.", "In its harmonic spectrum, by frozen waves, a mode at Γ or on the zone's boundary is too soft, beside the calculation's noise, to be sure of its frequency or that it's real.", "The remaining notes are on the crystal's structure and ground state.", "The crystal's relaxation began in space group P3m1 with 12 atoms in the primitive cell, and ended within 0.03 Å of the higher symmetry of space group P-6m2.", "At its size, the gap in r²SCAN+rVV10 is typically 20 to 40% too narrow, by our tests, and can be under half the real one."]}, "run_times": {"this_property": ["The learned potential PET-OMAD, relaxation, and quasi-harmonic phonons in supercells (12-atom unit cell): 3.1 min on 4 vCPUs (AMD EPYC).", "The learned potential PET-MAD, relaxation, and quasi-harmonic phonons in supercells (12-atom unit cell): 3.5 min on 4 vCPUs (AMD EPYC).", "The learned potential PET-OMat, relaxation (12 atoms): 10 s on 4 vCPUs (AMD EPYC).", "r²SCAN+rVV10 single point, 20 runs (12 atoms, 338 k-points): 15 to 33 s each on 4 vCPUs (Intel Xeon), summing to 8.5 min.", "r²SCAN+rVV10 single point, 320 runs: from 13 s (12 atoms, 260 k-points) to 3.0 min (48 atoms, 60 k-points) on 16 vCPUs, summing to 5.5 h.", "Together these used 88 vCPU-hours."]}}